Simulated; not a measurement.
{"formula": "Al2WO6", "space_group": "P-31m", "property": "large polarons", "method": {"name": "r²SCAN, by Fröhlich's model and Feynman's solution of it, from the band masses, the Born charges and the vibrations at Γ", "program": "dft", "known_error": "In our tests on six simple semiconductors and halides, the electrons' coupling lay within 20% of the value that follows from measurements in five (listed by Devreese, arXiv:cond-mat/0004497) and was half of it in CuCl (whose measured phonon we took from memory), and holes, edges of d or f bands and compounds of Pb, Bi or Po weren't tested."}, "notes": ["Spin–orbit coupling is left out. Where an edge is made of the levels of W, other than s levels, it can change that carrier's mass severalfold, and the other values change with the mass.", "Masses are in electron masses, at the polar phonons' energy from each band edge, and α is the Fröhlich coupling. The model leaves out short-range forces, which can trap a carrier whatever its α.", "Here k is in the reciprocal vectors of the cell that is given.", "The remaining notes are on the crystal's structure and ground state.", "The gap in r²SCAN is typically 20 to 30% too narrow, by our tests."], "values": {"electron_frohlich_coupling": 3.16, "electron_polaron_binding_meV": 329, "electron_polaron_mass_m_e": 5.9, "hole_frohlich_coupling": 2.11, "hole_polaron_binding_meV": 216, "hole_polaron_mass_m_e": 1.7, "mean_longitudinal_polar_phonon_meV": 100}, "structure": {"cell": {"a": 4.755, "c": 4.274}, "sites": [["Al", "2c", "1/3", "2/3", 0], ["W", "1b", 0, 0, 0.5], ["O", "6k", 0.331, 0, 0.2405]], "relaxed_in": "r²SCAN", "starting_structure": "a calculated one, made by putting other elements into a structure from the Materials Project or the Crystallography Open Database and relaxing it with the learned potential PET-OMat"}, "ground_state": {"method": "r²SCAN", "program": "dft", "energy_above_hull_meV_per_atom": 35, "magnetic_order": "none"}, "notes_on_the_results": {"notes": ["ε∞ is 4.84 and ε₀ is 24.3, and 1/ε∞ − 1/ε₀, as a mean over directions, is 0.164. The longitudinal polar modes that screen most lie at about 106 meV.", "Electrons, at a point near k = (0.58, −0.15, 0.35): the conductivity mass is 2.7, and α uses ⟨√m⟩² = 2.7. Summed over the polar modes, α is 3.16, and with a mean phonon of 100 meV the length √(ħ/2mω) is 3.8 Å. The polaron is bound by 329 meV, and its mass is 5.9. With the band's anisotropy, the coupling adds to the polaron's mass, to first order, as α = 3.77 would in a round band. By direction and band, the masses run from about 1.2 to 7.5 or more, so one mass stands for them only roughly. So heavy a carrier, with so short a length, may really be a small polaron, which this model doesn't describe. The band is no ellipsoid, and by a rough estimate its warping could change the polaron's mass by a tenth to a fifth. Another valley at M, 0.09 eV further from the gap, is left out.", "Holes, at Γ: the conductivity mass is 1.0, and α uses ⟨√m⟩² = 1.2. Summed over the polar modes, α is 2.11, and with a mean phonon of 100 meV the length √(ħ/2mω) is 5.7 Å. That is only a few atomic spacings, so the model's values are rough, and the carrier may well trap itself and hop. The polaron is bound by 216 meV, and its mass is 1.7. With the band's anisotropy, the coupling adds to the polaron's mass, to first order, as α = 2.85 would in a round band. By direction and band, the masses run from about 0.36 to 2.7 or more, so one mass stands for them only roughly.", "Each band within 0.12 eV of an edge is calculated out to 0.4 Å⁻¹ from it, and interpolated smoothly between the calculated directions. The conductivity mass is from the carriers' mean squared speed in those bands, by Boltzmann's weights. Their kT is set to two fifths of the phonons' energy, so that a parabolic band's current would be carried at that energy.", "For the coupling and the range of masses, a band is taken as a parabola in each direction, which understates α and the polaron's mass where it flattens further out. Where it doesn't reach the phonons' energy, the parabola is fitted where it comes nearest to that, and is rough. In the coupling, a split-off band counts by its Boltzmann factor at 300 K, or is left out if it's over 0.04 eV away and flat in some direction. A polaron's mass is the conductivity mass times the factor that Feynman's whole solution gives for the ellipsoid that best fits its band.", "The remaining notes are on the crystal's structure and ground state.", "Another structure of this formula, one from Alexandria in space group P4_2/mnm, lies 22 meV per atom below the crystal."]}, "run_times": {"this_property": ["r²SCAN DFPT Γ-point phonons, permittivity and Born charges with their ground state (9 atoms, 150 k-points, further k-points of its own for the field's response): 38 s on 4 vCPUs (Intel Xeon 6975P-C).", "r²SCAN single point with band energies, 7 runs (9 atoms, 150 k-points): from 4 s (bands at 1 k-point) to 8 s (bands at 197 k-points) on 4 vCPUs (AMD EPYC), summing to 37 s.", "r²SCAN single point with band energies, 8 runs (9 atoms, 150 k-points): from 6 s (bands at 19 k-points) to 21 s (bands at 197 k-points) on 4 vCPUs (Intel Xeon), summing to 83 s.", "Together these used 11 vCPU-minutes."]}}